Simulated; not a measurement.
{"material": "amorphous Zn₇₅Hf₂₅ oxide", "nominal_atomic_percent": {"Hf": 11.11, "O": 55.56, "Zn": 33.33}, "how_its_cells_were_made": "The learned potential PET-MAD-S 1.6 cooled 6 melts of about 99 atoms (starting temperature 3400 to 4300 K) at 75 to 95 K/ps, with its pressure corrected to DFT's, to 45% of their starting temperature, and then to 300 K in a few ps. VASP, in r²SCAN+rVV10 without spin, then relaxed each glass's atoms and volume at 0 K. Springs kept the hot anions from pairing. So fast a quench leaves more disorder than a real glass has, and the composition may really crystallise or unmix.", "cell": "Number 6 of 6. One cell's values scatter about the glass's.", "atoms_in_the_cell": {"Hf": 11, "O": 55, "Zn": 33}, "structure": {"method": "A learned potential's quench, last relaxed in r²SCAN+rVV10 by our DFT code.", "cubic_cell_side_angstrom": 10.654, "positions_angstrom": {"Hf": [[2.25, 1.23, 6.16], [7.98, 6.95, 6.16], [3.38, 4.26, 8.07], [8.46, 1.22, 6.33], [10.64, 3.74, 6.1], [3.69, 1.87, 0.24], [7.82, 9.22, 8.79], [8.11, 4.28, 7.92], [5.56, 1.52, 8.17], [7.38, 9.64, 3.52], [5.63, 9.56, 6.26]], "O": [[9.71, 8.05, 6.41], [6.93, 5.18, 6.6], [0.36, 3.99, 1.15], [3.66, 1.08, 9.04], [3.37, 2.32, 4.92], [3.05, 5.36, 6.5], [8.63, 0.32, 4.56], [7.62, 4.67, 9.83], [8.68, 6.29, 8.1], [3.85, 0.03, 6.6], [1.31, 6.2, 9.0], [6.15, 5.54, 1.51], [6.61, 7.93, 7.45], [1.79, 2.99, 7.18], [1.11, 4.12, 4.49], [7.96, 10.5, 10.37], [5.77, 2.03, 10.12], [6.22, 3.12, 3.81], [10.53, 1.3, 9.99], [1.31, 10.45, 7.9], [7.17, 6.31, 4.27], [9.68, 5.54, 5.7], [2.78, 8.82, 2.83], [0.57, 6.7, 3.08], [8.62, 3.21, 5.99], [5.43, 10.42, 4.24], [7.29, 8.79, 5.31], [4.56, 5.49, 9.18], [8.79, 4.15, 3.12], [8.89, 10.49, 7.65], [10.1, 3.81, 8.13], [3.89, 5.67, 3.63], [5.99, 10.18, 8.27], [8.19, 2.67, 0.79], [1.45, 10.45, 4.95], [1.61, 7.88, 5.95], [2.2, 1.23, 1.31], [4.49, 3.52, 1.18], [6.43, 1.02, 6.22], [5.85, 8.34, 2.74], [3.54, 8.14, 8.67], [0.98, 8.86, 0.44], [8.78, 8.76, 2.37], [2.73, 6.3, 0.81], [2.45, 3.42, 9.81], [9.11, 6.27, 1.05], [7.34, 0.61, 2.29], [4.39, 8.08, 5.57], [4.56, 0.16, 1.05], [6.73, 7.84, 10.09], [4.75, 3.12, 7.37], [0.0, 1.67, 5.85], [9.62, 8.46, 9.34], [7.6, 2.24, 8.22], [10.54, 0.52, 2.23]], "Zn": [[0.05, 4.73, 3.0], [7.81, 2.46, 2.71], [10.32, 7.75, 1.6], [7.93, 5.88, 2.57], [2.72, 8.95, 4.76], [6.35, 0.48, 0.6], [8.27, 6.59, 9.99], [6.45, 3.67, 0.31], [6.27, 7.47, 1.18], [5.28, 6.98, 4.19], [9.03, 10.46, 1.34], [0.39, 9.4, 6.57], [0.25, 6.89, 5.03], [7.42, 4.32, 4.84], [8.61, 1.68, 9.79], [5.35, 7.19, 8.76], [10.52, 0.59, 4.12], [0.84, 2.54, 8.88], [3.18, 9.99, 8.41], [1.66, 10.1, 1.8], [3.01, 4.3, 4.83], [1.45, 5.0, 10.57], [5.09, 4.34, 2.85], [0.21, 10.02, 9.53], [2.19, 7.63, 10.07], [9.15, 4.32, 0.67], [2.51, 6.82, 2.67], [3.08, 7.2, 6.97], [10.48, 7.04, 8.14], [4.34, 5.35, 0.44], [4.45, 9.8, 2.63], [0.48, 2.05, 1.14], [5.21, 1.69, 4.7]]}}, "density": {"method": "The volume that VASP's r²SCAN+rVV10 gave after the learned potential's quench.", "known_error": "It was 4% from the measured density (root mean square) in 45 oxide glasses and dense films.", "g_per_cm3": 6.87}, "thermal_conductivity": {"method": "Calculated by the harmonic theory of Allen and Feldman, in r²SCAN+rVV10 without spin, by our plane-wave PAW DFT code. That relaxed the cell's atoms again at its volume, to 0.003 eV/Å, and found its force constants by perturbation theory, at 500 eV and Γ. They were interpolated to 4×4×4 wavevectors, with the long-ranged forces of the Born charges. A mode's diffusivity sums its couplings to the others by the heat flux, and we gave that sum's delta function a Gaussian's standard deviation of 0.96 meV, which is four spacings of the lower half of the modes. The modes have Bose–Einstein statistics, and the structure is frozen at every temperature. Anharmonicity, the long free paths of sound waves, any electrons' heat and a film's interfaces are left out.", "known_error": "It usually reads low, and it failed its check on films. For about 55 bulk oxide glasses at room temperature, it gave a median 0.8 of the measured value, and 0.65 to 1.1 for eight in ten. About a quarter of those were measured as diffusivities, which we multiplied by our own heat capacities. For 19 oxide and nitride films the median was 0.8 too, but that range was 0.5 to 1.6, and it predicted the changes between one laboratory's films no better than assuming none. In–Zn and In–Ga–Zn oxides read 0.45 to 0.75, and no oxide of Hf or Zr could be checked. Other temperatures are nearly unchecked, and the cold values can be much lower still, as Si₃N₄'s was at 100 K.", "cautions": ["Some of these results are doubtful; see the notes after them."], "at_300_k_w_per_m_k": 0.775, "along_x_y_and_z_at_300_k_w_per_m_k": [0.759, 0.786, 0.779], "by_temperature_w_per_m_k": {"100 K": 0.437, "150 K": 0.572, "200 K": 0.665, "250 K": 0.73, "300 K": 0.775, "400 K": 0.829, "500 K": 0.858, "600 K": 0.875}, "notes_on_the_results": {"cautions": ["In this cell, the Bragg reflections are near or over our limit for a glass, so there may be some crystalline order."]}}, "dielectric_response": {"method": "Perturbation theory in r²SCAN+rVV10 by our DFT code, on a shifted 2×2×2 mesh, with the ions' part from the harmonic modes at Γ. One soft mode can dominate that part in a cell.", "known_error": "These weren't themselves checked against measurements. In 356 oxide cells both constants were a median 2% above those of a method in VASP, whose static constant erred by about 25% against measured oxides. That one was 1.6 to 1.8 times too high for five of nine films with much La or Zr, and only 0.4 to 0.6 of the four highest measured constants, those of Nb₂O₅, SrTa₂O₆, LaLuO₃ and a bismuth borate.", "electronic_dielectric_constant": 4.18, "static_dielectric_constant": 16.1, "mean_born_charges_e": {"Hf": 4.83, "O": -2.24, "Zn": 2.12}}, "run_times": ["r²SCAN+rVV10 relaxation, perturbation theory with a field and Allen–Feldman sums in our DFT code (99 atoms): 700 s on 16 vCPUs (AMD EPYC)."]}